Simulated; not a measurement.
{"formula": "YCuS2", "space_group": "P3m1", "property": "lattice thermal conductivity", "of": {"temperature_K": 300}, "method": {"name": "the phonons' Boltzmann equation with three-phonon, four-phonon and isotope scattering, and wave-like tunnelling between branches, on forces from r²SCAN", "program": "The DFT code, phono3py 4.13 and FourPhonon 1.3, with our own scripts for the force constants", "known_error": "In our test of r²SCAN near 300 K on 44 crystals that are bonded in three dimensions, it lay typically 13% above single crystals' measured values and 50% above polycrystals', and one in ten was off by a factor of 2."}, "notes": ["The crystal is taken as perfectly ordered, and any mixing of its elements on one kind of site, as in a solid solution, would usually lower the conductivity, and greatly if their masses differ widely.", "The conductivity is a mean over directions, for the perfect lattice as it is at 0 K, whether or not that survives to this temperature.", "The force constants were fitted to the forces in 150 randomly displaced supercells, with Born charges found by perturbation theory with r²SCAN.", "The strongest bonds set the cubic forces' share, which says little of a loosely held atom.", "The carriers' medians are weighted by the heat that each mode carries, and that of the free path needn't be the product of the other two. These medians follow whichever modes still carry the heat, so more scattering can raise them.", "Branches are counted from the lowest at each wavevector.", "The phonons' mesh has 3,971 wavevectors, and a listed mode's share of the heat is that of all its equivalent wavevectors together. The modes nearest Γ also stand for the longer waves that the mesh misses, so their shares, and those of the lowest frequencies, depend on the mesh. The four-phonon rates are sampled at random, so the lifetime and share of a mode that is scattered mostly that way can be far off.", "Tunnelling between branches is in the conductivity, and is left out of the shares of the heat and of the medians.", "An element's sites are numbered in the order in which the structure lists them.", "Wavevectors q are in the reciprocal axes of the conventional cell.", "The remaining notes are on the crystal's structure and ground state.", "r²SCAN puts Cu's and Ag's filled d levels too high, so such a compound's gap is typically 0.6 to 1.1 eV too narrow, and can close."], "caution": "The crystal's structure or ground state is in some doubt; see the notes after the results.", "structure": {"cell": {"a": 3.911, "c": 6.115}, "sites": [["Y", "1a", 0, 0, 0], ["Cu", "1b", "1/3", "2/3", 0.3918], ["S", "1b", "1/3", "2/3", 0.7656], ["S", "1c", "2/3", "1/3", 0.273]], "relaxed_in": "r²SCAN", "starting_structure": "a calculated one from the Alexandria database"}, "values": {"conductivity_W_per_m_K": 3.2, "conductivity_by_axis_W_per_m_K": {"a": 3.4, "b": 3.4, "c": 2.7}, "isotopically_pure_conductivity_W_per_m_K": 3.2, "conductivity_in_100_nm_grains_W_per_m_K": 2.0, "conductivity_by_axis_within_one_100_nm_grain_W_per_m_K": {"a": 2.3, "b": 2.3, "c": 1.5}, "frequency_below_which_heat_is_carried_in_100_nm_grains_cm-1": {"50%": 57, "90%": 141}, "percent_of_heat_by_the_lowest_three_branches_in_100_nm_grains": 73, "lattice_thermal_diffusivity_mm2_per_s": 1.7, "isochoric_heat_capacity_MJ_per_m3_K": 1.89, "heat_carriers": {"median_free_path_nm": 45, "median_speed_km_per_s": 2.6, "median_lifetime_ps": 15, "percent_of_heat_capacity_that_carries_half_the_heat": 0.59}, "frequency_below_which_heat_is_carried_cm-1": {"50%": 42, "90%": 122}, "percent_of_heat_by_frequency_cm-1": {"0 to 20": 18, "20 to 40": 29, "40 to 60": 23, "60 to 80": 9, "80 to 100": 4, "100 to 120": 6, "120 to 140": 4, "140 to 160": 1, "160 to 180": 1, "over 180": 5}, "percent_of_heat_by_branch": {"1": 39, "2": 27, "3": 16, "4": 4, "5": 8, "6": 1, "7 to 12": 5}, "modes_that_carry_the_most_heat": [{"branch": 1, "at": "q = (1/19, 0, 0)", "equivalent_wavevectors": 6, "frequency_cm-1": 13, "speed_km_per_s": 2.6, "lifetime_ps": 280, "percent_of_heat": 8.6}, {"branch": 2, "at": "q = (1/19, 0, 0)", "equivalent_wavevectors": 6, "frequency_cm-1": 17, "speed_km_per_s": 3.2, "lifetime_ps": 67, "percent_of_heat": 3.2}, {"branch": 2, "at": "q = (0, 0, 1/11)", "equivalent_wavevectors": 2, "frequency_cm-1": 12, "speed_km_per_s": 2.3, "lifetime_ps": 270, "percent_of_heat": 2.3}, {"branch": 1, "at": "q = (0, 0, 1/11)", "equivalent_wavevectors": 2, "frequency_cm-1": 12, "speed_km_per_s": 2.3, "lifetime_ps": 270, "percent_of_heat": 2.3}, {"branch": 3, "at": "q = (0, 1/19, 1/11)", "equivalent_wavevectors": 6, "frequency_cm-1": 36, "speed_km_per_s": 4.8, "lifetime_ps": 24, "percent_of_heat": 2.3}, {"branch": 3, "at": "q = (1/19, 0, 0)", "equivalent_wavevectors": 6, "frequency_cm-1": 29, "speed_km_per_s": 5.5, "lifetime_ps": 15, "percent_of_heat": 2.1}, {"branch": 3, "at": "q = (1/19, 0, 1/11)", "equivalent_wavevectors": 6, "frequency_cm-1": 38, "speed_km_per_s": 5.0, "lifetime_ps": 20, "percent_of_heat": 1.9}, {"branch": 3, "at": "q = (0, 0, 1/11)", "equivalent_wavevectors": 2, "frequency_cm-1": 29, "speed_km_per_s": 5.7, "lifetime_ps": 35, "percent_of_heat": 1.9}], "heat_capacity_weighted_anharmonic_linewidth_percent_of_frequency": 3.7, "cubic_forces_at_classical_thermal_displacements_percent_of_harmonic": 21, "four_phonon_percent_of_heat_carrying_phonons_scattering": 19, "tunnelling_percent_of_conductivity": 4}, "ground_state": {"method": "r²SCAN", "program": "dft", "energy_above_hull_meV_per_atom": 5, "magnetic_order": "none"}, "notes_on_the_results": {"notes": ["The conductivity would be 29% higher without four-phonon scattering, and 2% lower in the relaxation-time approximation.", "Our own correction for the longest sound waves, which phono3py's mesh samples poorly, gives 12% of the conductivity.", "The grains' walls are taken to scatter every phonon. The conductivity in grains includes 0.11 W/(m K) of tunnelling, which was calculated again with the walls' scattering added to the modes' widths. The values by axis within one grain include tunnelling.", "Tunnelling isn't calculated again for the mean values without four-phonon scattering and with one isotope of each element, but is held at 0.12 W/(m K).", "By the fitted force constants, the lowest optical mode at Γ is 84 cm⁻¹, moving the atoms mostly perpendicular to c, with 64% of its kinetic energy on Cu and 27% on Y; and the lowest mode of the waves that double the cell, at A, is 41 cm⁻¹, moving the atoms mostly perpendicular to c, with 41% of its kinetic energy on Cu, 36% on Y and 23% on S (12% on S2 and 11% on S1). A mode can be low because its atoms are heavy, so these shares needn't show which atom is held most loosely.", "A separate calculation of its harmonic spectrum, by frozen waves, found no imaginary mode at its own wavevectors.", "The remaining notes are on the crystal's structure and ground state.", "The crystal lies 5 meV per atom above another structure of this formula, one from the Materials Project in space group Pnma."]}, "run_times": {"this_property": ["Drawing of randomly displaced supercells: 1 s on 4 vCPUs (AMD EPYC).", "r²SCAN single point, 140 runs: from 7 s (16 atoms, 20 k-points) to 53 s (28 atoms, 15 k-points) on 4 vCPUs, summing to 54 min.", "r²SCAN single point, 14 runs: from 7 s (28 atoms, 20 k-points) to 42 s (32 atoms, 36 k-points) on 16 vCPUs, summing to 4.0 min.", "r²SCAN DFPT permittivity and Born charges with their ground state (4 atoms, 240 k-points, further k-points of its own for the field's response): 16 s on 4 vCPUs (AMD EPYC).", "phono3py and FourPhonon, phonon Boltzmann transport with three-phonon scattering and randomly sampled four-phonon processes, after a fit of force constants to given forces (4 atoms, 3,971 three-phonon q-points): 4.1 min on 16 vCPUs (AMD EPYC).", "Together these used 5.7 vCPU-hours."]}}